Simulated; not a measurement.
{"formula": "Sr4Pt", "space_group": "Cmce", "property": "one free layer's structure and bands, and the energy to peel it off the crystal", "method": {"name": "r²SCAN+rVV10", "program": "dft", "known_error": "In our tests its exfoliation energies lay within the wide scatter of measurements for three crystals and 35% under the one measurement for a fourth, and of gapless layers only graphene has been compared, whose work function it put 0.3 eV too low."}, "notes": ["The layer's values leave out spin–orbit coupling.", "The layer was relaxed with about 14 Å of vacuum between its images, keeping its symmetry, and wasn't tested for distortions or unstable vibrations. Its cell is converged to about 0.3% by its stress, with any steps made between relaxations in fixed cells.", "The space group and the ground state are the bulk crystal's, as are the sizes of the errors in the later notes, though their warnings about the method hold for the layer too."], "caution": "Some of these results are doubtful; see the notes after them.", "values": {"exfoliation_energy_meV_per_Å2": 49.1, "exfoliation_energy_meV_per_atom": 295, "layer_band_gap_eV": 0.0, "layer_states_at_fermi_level_per_eV_per_atom": 0.89, "layer_work_function_eV": 2.62, "layer_magnetic_order": "none", "layer_thickness_between_outermost_nuclei_Å": 4.83, "layer_strain_when_freed_percent": {"least": -0.5, "greatest": 1.6}, "layer_spacing_in_the_crystal_Å": 7.5, "shortest_contact_between_layers_Å": 4.36}, "structure": {"free_layer": {"layer_group_in_its_standard_setting": "pman", "cell": {"a": 7.039, "b": 8.643, "gamma": 90.0}, "columns": ["element", "x", "y", "height_Å"], "atoms": [["Sr", 0.7327, 0.5, -2.414], ["Sr", 0.7673, 0.0, -2.414], ["Sr", 0.25, 0.25, -1.126], ["Sr", 0.25, 0.75, -1.126], ["Sr", 0.75, 0.25, 1.126], ["Sr", 0.75, 0.75, 1.126], ["Sr", 0.2327, 0.0, 2.414], ["Sr", 0.2673, 0.5, 2.414], ["Pt", 0.0, 0.0, 0.0], ["Pt", 0.5, 0.5, 0.0]], "relaxed_in": "r²SCAN+rVV10"}, "bulk_crystal": {"cell": {"a": 8.503, "b": 14.991, "c": 7.077}, "sites": [["Sr", "8e", 0.25, 0.0782, 0.25], ["Sr", "8f", 0, 0.1648, 0.7724], ["Pt", "4a", 0, 0, 0]], "relaxed_in": "r²SCAN+rVV10", "starting_structure": "a calculated one from the Alexandria database"}}, "ground_state": {"method": "r²SCAN+rVV10", "program": "dft", "energy_above_hull_meV_per_atom": 1, "magnetic_order": "none"}, "notes_on_the_results": {"notes": ["Those differ slightly, which adds to the error of any difference between the runs, and can by itself fail a check.", "The shortest contact between the crystal's layers is Sr–Sr, which may be partly a chemical bond, unlike those in the van der Waals crystals of our tests."]}, "run_times": {"this_property": ["r²SCAN+rVV10 single point, 7 runs (10 atoms, 504 k-points): 26 to 38 s each on 16 vCPUs (AMD EPYC), summing to 3.6 min.", "r²SCAN+rVV10 single point, 4 runs (10 atoms, 56 k-points, cell with vacuum): from 26 s to 12 min (spin-polarised) on 16 vCPUs (AMD EPYC), summing to 18 min.", "r²SCAN+rVV10 relaxation in a fixed cell, 4 runs (10 atoms, 56 k-points, cell with vacuum): from 68 s (3 steps) to 91 s (5 steps) on 16 vCPUs (AMD EPYC), summing to 5.2 min.", "r²SCAN+rVV10 single point with band energies (10 atoms, 56 k-points, bands at 66 k-points, cell with vacuum): 44 s on 16 vCPUs (AMD EPYC).", "Together these used 7.3 vCPU-hours."]}}